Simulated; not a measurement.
{"formula": "YSc2Pt", "space_group": "Cmcm", "property": "orbital make-up of the electronic states", "method": {"name": "r²SCAN, with Löwdin's projections of the states", "program": "our DFT code", "known_error": "In our tests on 61 crystals, our DFT code and VASP agreed within 0.05 eV on a centre and 1 point on a share nine times in ten, but another choice of orbitals often changes a share by 10 to 60% of itself, and typically moves a centre by 0.1 eV, or by 0.3 for an early metal's d and 0.7 for a metal's p."}, "notes": ["Our DFT code projects the states on free atoms' orbitals, made orthogonal by Löwdin's method, and our own script averages over energy, so counts and shares are approximate.", "A shell's centre is the mean energy of the middle 80% of its filled states, over all its element's atoms, and its marks are the means around their 10% and 90% points. Its count includes its share of the bonds, so a formally empty shell has one too.", "Energies are from the Fermi level, and states are counted down to −12 eV, or −17 for Y 4d and Sc 3d. A shell may have gaps between its marks, so its centre is a mean and needn't be a level. Weight in a distant band can pull a mark far out, and the centre too.", "Densities of states are of both spins, and are converged to about 5%, except beside narrow peaks and in dips. Those at the Fermi level are averaged over about 0.1 eV, so beside a steep edge they take in its tail.", "The rest of the states lies in shells that aren't named, such as most elements' outer s, or in no orbital, as between the atoms. Most metals' empty p shells aren't projected on, so their neighbours' counts and shares take in part of that weight.", "The d shells of Y and Sc are wide enough to take in part of the neighbours' states, so their weight in the filled states and at the Fermi level can be too high.", "These states are calculated without spin–orbit coupling, which would split Pt 5d."], "structure": {"cell": {"a": 4.506, "b": 11.365, "c": 7.464}, "sites": [["Y", "4c", 0, 0.0516, 0.25], ["Sc", "8f", 0, 0.3434, 0.0449], ["Pt", "4c", 0, 0.799, 0.25]], "relaxed_in": "r²SCAN", "starting_structure": "a calculated one from the Alexandria database"}, "values": {"filled_shells": {"Y 4d": {"electrons_per_atom": 2.1, "centre_eV": -1.32, "lower_mark_eV": -4.1, "upper_mark_eV": -0.1}, "Sc 3d": {"electrons_per_atom": 1.8, "centre_eV": -1.58, "lower_mark_eV": -4.1, "upper_mark_eV": -0.1}, "Pt 5d": {"electrons_per_atom": 8.9, "centre_eV": -3.87, "lower_mark_eV": -4.2, "upper_mark_eV": -3.5}}, "states_at_the_fermi_level_per_eV_per_atom": 1.32, "mean_states_per_eV_per_atom_in_ranges_from_the_fermi_level": {"−1.5 to 0 eV": 0.78, "−0.3 to 0 eV": 1.27, "0 to 0.3 eV": 1.0, "0 to 1.5 eV": 1.1}, "shares_at_the_fermi_level_percent": {"Sc 3d": 49, "Y 4d": 26, "Pt 5d": 3, "the rest": 22}, "states_at_the_fermi_level_per_eV_per_atom_of_its_element": {"Y 4d": 1.38, "Sc 3d": 1.3, "Pt 5d": 0.14}}, "ground_state": {"method": "r²SCAN", "program": "our DFT code", "energy_above_hull_meV_per_atom": 44, "magnetic_order": "none"}, "notes_on_the_results": {"notes": ["Within 1.5 eV of the Fermi level the density of states, per eV and atom and averaged over about 0.1 eV, is highest (1.52) at the upper end of that range. Within 1.5 eV of the Fermi level it is lowest (0.31) at −1.30 eV."]}, "run_times": {"this_property": ["Our DFT code, r²SCAN single point with density of states (8 atoms, 405 k-points, 2,304-point k-mesh for the density of states): 25 s on 16 vCPUs (AMD EPYC)."]}}